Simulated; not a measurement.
{"formula": "Hf3Zr2As2", "space_group": "C2/m", "property": "optical response and colour of a metal", "method": {"name": "r²SCAN", "program": "dft", "known_error": "In our tests on 21 metals, its reflectance near 633 nm missed the measured one by 4 percentage points in the median, but by 19 to 28 in copper, TiN and AuAl₂, and in an earlier test by 38 in VN."}, "notes": ["The spectrum is that of independent particles, without local fields or spin–orbit coupling. The free electrons' damping isn't calculated, but taken as 0.1 eV. The transitions between bands are smeared by 0.1 eV, and their lifetimes, which would smooth peaks and dips, are left out.", "A reflectance is a flat surface's at normal incidence, and the colour is that of its mirror reflection in daylight. They and ε are means over polarisations. The film is free-standing and has that mean ε, and the sunlight is AM1.5G. The sphere is far smaller than the wavelength, and a value for a range is a mean over photon energy.", "The lowest plasmon is taken as the first energy at which ε₁ rises through zero with an ε₂ under 2, or under 5 if that zero is sharp. The strongest peak of energy loss can lie far higher. Over 8 eV ε₁ often grazes zero, so the plasmon can be many eV wide, and another zero could have counted. Its energy hasn't been tested against measurement."], "structure": {"cell": {"a": 10.594, "b": 3.747, "c": 7.543, "beta": 109.4}, "sites": [["Hf", "2a", 0, 0, 0], ["Hf", "4i", 0.1246, 0, 0.4528], ["Zr", "4i", 0.3572, 0, 0.1945], ["As", "4i", 0.3366, 0, 0.7911]], "relaxed_in": "r²SCAN", "starting_structure": "a calculated one from the Alexandria database"}, "values": {"unscreened_plasma_energy_of_free_electrons_eV": 2.86, "least_unscreened_plasma_energy_over_polarisations_eV": 2.41, "polarisation_of_plasmon_and_onset": "in the direction in which the crystal conducts best", "lowest_plasmon_eV": 18.55, "interband_onset_eV": null, "reflectance_percent": {"450 nm": 47, "550 nm": 50, "633 nm": 53, "650 nm": 53}, "permittivity_at_633_nm": {"ε1": 1.4, "ε2": 21}, "interband_ε2": {"0.5 eV": 61, "0.75 eV": 46, "1 eV": 36, "1.25 eV": 29, "1.5 eV": 26, "2 eV": 20, "3 eV": 13, "5 eV": 10}, "colour_CIELAB": {"L*": 77, "a*": 0, "b*": 3, "C*": 3}, "sunlight_absorbed_by_an_opaque_piece_percent": 45, "daylight_through_a_10_nm_film_percent": 24, "width_of_hyperbolic_range_eV": 0.0, "absorption_of_a_small_sphere_in_water_um2_per_um3": {"400 to 700 nm": 15, "700 to 1350 nm": 5.0}, "mean_interband_ε2_from_800_to_2500_nm": 38}, "ground_state": {"method": "r²SCAN", "program": "dft", "energy_above_hull_meV_per_atom": 95, "magnetic_order": "none"}, "notes_on_the_results": {"notes": ["The free electrons' plasma energy is 2.86 eV (3.1 at 4° from a, 3.1 along b and 2.4 nearly perpendicular to the ab plane). The plasmon is given for light polarised in the direction in which the crystal conducts best. That polarisation's ε₁ first rises through zero at 0.58 eV, but with an ε₂ of 49 that is too damped to count as a plasmon. The lowest zero that is sharp, or has little loss, is the plasmon at 18.55 eV.", "For light polarised in the direction in which the crystal conducts best, the ε₂ of the transitions between bands is already over 1 at 0.3 eV, the lowest energy that is looked at, so no onset is given. A clear window, in which it stays under 1 just above the plasmon, is looked for only where the plasmon lies under 5 eV.", "At 633 nm, by axis, ε is −0.53 + 18i along b, 2.1 + 20i nearly perpendicular to the bc plane and 2.6 + 25i at 5° from c. Depending on the polarisation, the reflectance runs from 51 to 56%, a contrast of 5 points.", "The absorption of a small sphere of it in water has no strong, clear peak between 0.5 and 5 eV, but rises to 47 μm² per μm³ by 5 eV. The sphere's plasmon needs ε₁ near −3.5 and a small ε₂.", "From 3.84 eV to 5.76 eV, ε₁ is negative for one polarisation and positive for another, and that is the widest of several such stretches. But to count as hyperbolic it has to be larger in size than ε₂ in both, and no such range is 0.05 eV wide. Within that stretch it comes nearest at 4.60 eV, where ε is −1.2 + 10i at 24° from a and 1.4 + 9.2i at 43° from c."]}, "run_times": {"this_property": ["r²SCAN single point with independent-particle optics (7 atoms, 480 k-points, 240-point k-mesh for the optics, 133 bands, k·p interpolation between the k-points): 5.4 min on 4 vCPUs (Intel Xeon)."]}}